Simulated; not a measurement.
{"formula": "C14H18O3", "space_group": "P1", "property": "refractive index and optical absorption", "method": {"name": "r²SCAN+rVV10 by independent particles, moved to HSE06's gap, without excitons, local fields, phonons or spin–orbit coupling", "program": "dft", "known_error": "In our tests on three crystals of molecules or rare-gas atoms the refractive index was 6 to 9% too high, partly because their relaxed cells are denser than the measured ones."}, "notes": ["Local fields, which are strong in a molecule or a molecular ion, would lower the index most along its bonds, and can halve the birefringence, though they hardly changed a carbonate's.", "The onsets rest on HSE06's gap, which is too narrow in such crystals, and leave out excitons, which lower a real edge and so take back much of that error, or reverse it. In our two tests, that gap lay 0.3 and 0.4 eV above the measured edge of absorption.", "Coordinates of k are in the reciprocal axes of the conventional cell.", "The remaining notes are on the crystal's structure and ground state.", "In a crystal of molecules, the gap in r²SCAN+rVV10 was typically 35 to 45% narrower than by G₀W₀ in our tests."], "structure": {"cell": {"a": 7.711, "b": 7.646, "c": 11.299, "alpha": 74.4, "beta": 87.43, "gamma": 66.06}, "sites": [["C", "1a", 0, 0, 0], ["C", "1a", -0.0002, 0.2603, 0.0805], ["C", "1a", 0.1071, 0.8589, 0.1054], ["C", "1a", 0.1118, 0.1201, 0.1847], ["C", "1a", 0.1621, 0.9186, 0.1979], ["C", "1a", 0.184, 0.1903, 0.2767], ["C", "1a", 0.2118, 0.4303, 0.611], ["C", "1a", 0.2269, 0.4118, 0.7462], ["C", "1a", 0.3217, 0.5589, 0.5551], ["C", "1a", 0.3443, 0.4854, 0.7747], ["C", "1a", 0.385, 0.1837, 0.253], ["C", "1a", 0.4089, 0.2853, 0.123], ["C", "1a", 0.4133, 0.8629, 0.8484], ["C", "1a", 0.4274, 0.7701, 0.6509], ["C", "1a", 0.4371, 0.2974, 0.3299], ["C", "1a", 0.4361, 0.5606, 0.6636], ["C", "1a", 0.5036, 0.3982, 0.1208], ["C", "1a", 0.4977, 0.8741, 0.9508], ["C", "1a", 0.523, 0.7837, 0.7591], ["C", "1a", 0.5501, 0.4023, 0.2472], ["C", "1a", 0.6837, 0.2305, 0.6841], ["C", "1a", 0.7061, 0.9262, 0.2893], ["C", "1a", 0.6941, 0.8055, 0.9642], ["C", "1a", 0.7204, 0.7181, 0.7721], ["C", "1a", 0.8105, 0.7036, 0.3169], ["C", "1a", 0.805, 0.7287, 0.8743], ["C", "1a", 0.8756, 0.1445, 0.634], ["C", "1a", 0.9435, 0.2015, 0.9881], ["H", "1a", 0.0656, 0.1302, 0.4351], ["H", "1a", 0.0642, 0.4982, 0.5725], ["H", "1a", 0.0897, 0.3474, 0.2658], ["H", "1a", 0.1508, 0.7016, 0.1143], ["H", "1a", 0.1519, 0.3419, 0.8126], ["H", "1a", 0.2216, 0.7111, 0.5102], ["H", "1a", 0.2463, 0.8104, 0.2802], ["H", "1a", 0.2746, 0.2824, 0.5945], ["H", "1a", 0.2598, 0.9164, 0.8379], ["H", "1a", 0.276, 0.8692, 0.6444], ["H", "1a", 0.3044, 0.4084, 0.3497], ["H", "1a", 0.3674, 0.2528, 0.0439], ["H", "1a", 0.3812, 0.4835, 0.8666], ["H", "1a", 0.4176, 0.5059, 0.4864], ["H", "1a", 0.4028, 0.9216, 0.478], ["H", "1a", 0.4106, 0.9346, 0.0201], ["H", "1a", 0.5111, 0.5537, 0.2538], ["H", "1a", 0.5124, 0.2003, 0.4183], ["H", "1a", 0.5473, 0.477, 0.0386], ["H", "1a", 0.5801, 0.208, 0.6334], ["H", "1a", 0.7039, 0.3232, 0.2714], ["H", "1a", 0.6881, 0.1528, 0.7816], ["H", "1a", 0.6769, 0.6837, 0.4736], ["H", "1a", 0.7483, 0.9968, 0.2017], ["H", "1a", 0.7626, 0.652, 0.248], ["H", "1a", 0.7453, 0.9765, 0.3624], ["H", "1a", 0.7601, 0.815, 0.0435], ["H", "1a", 0.8063, 0.6586, 0.702], ["H", "1a", 0.8273, 0.363, 0.4812], ["H", "1a", 0.8555, 0.3124, 0.9076], ["H", "1a", 0.925, -0.0173, 0.6566], ["H", "1a", 0.9624, 0.6683, 0.3089], ["H", "1a", 0.9588, 0.6757, 0.8836], ["H", "1a", 0.9563, 0.4174, 0.0717], ["H", "1a", 0.9586, 0.9535, 0.9275], ["H", "1a", 0.9784, 0.1793, 0.6771], ["O", "1a", 0.1907, 0.0776, 0.4], ["O", "1a", 0.5083, 0.8339, 0.5409], ["O", "1a", 0.5076, 0.9742, 0.283], ["O", "1a", 0.6358, 0.4362, 0.6681], ["O", "1a", 0.7883, 0.5997, 0.4372], ["O", "1a", 0.8657, 0.2167, 0.5033]], "relaxed_in": "r²SCAN+rVV10", "starting_structure": "a measured one from the Crystallography Open Database"}, "values": {"refractive_index_at_long_wavelengths": 1.68, "electronic_permittivity": 2.82, "refractive_index_at_589_nm": 1.71, "refractive_index_at_589_nm_by_polarisation": {"at 50° from c": 1.66, "at 52° from b": 1.68, "at 41° from c": 1.78}, "birefringence_at_long_wavelengths": 0.106, "birefringence_at_589_nm": 0.12, "abbe_number": 35, "onset_of_direct_absorption_at_1_per_μm_eV": 5.39, "onset_above_band_gap_eV": 0.0, "onset_of_direct_absorption_at_10_per_μm_eV": 5.55, "direct_absorption_at_589_nm_per_μm": 0, "efficiency_of_an_ideal_solar_cell_0.5_μm_thick_by_direct_absorption_percent": 0.0}, "ground_state": {"method": "r²SCAN+rVV10", "program": "dft", "energy_above_hull_meV_per_atom": 181, "magnetic_order": "none"}, "notes_on_the_results": {"notes": ["Every transition is moved up by 0.95 eV, which makes the least direct gap 5.39 eV, as in HSE06. That is also its band gap, to within 0.02 eV.", "The transition across r²SCAN+rVV10's least direct gap, at a point near k = (0.15, 0.28, 0.19), is weak: its Kane energy 2|p|²/m is 0.15 eV, as a mean over polarisations. The first transition at that point whose mean Kane energy is 1 eV or more lies 0.61 eV higher.", "Some polarisation reaches 1 per μm at 5.39 eV, and at 5.51 eV all of them do, a spread of 0.13 eV. The first polarisation lies at 28° from c and the last at 43° from b, 88° apart.", "Up to 12 eV, the mean ε₂, smoothed by 0.1 eV, has a peak of 4.2 at 6.2 eV.", "The remaining notes are on the crystal's structure and ground state.", "Its volume ends 6% smaller than in the measured structure from which it began. The calculation leaves out thermal and zero-point expansion."]}, "run_times": {"this_property": ["HSE06 single point with band energies (70 atoms, 12 k-points, bands at 9 k-points): 36 s on 16 vCPUs (AMD EPYC).", "r²SCAN+rVV10 single point with independent-particle optics (70 atoms, 32 k-points, 16-point k-mesh for the optics, 245 bands, k·p interpolation between the k-points): 69 s on 16 vCPUs (Intel Xeon).", "r²SCAN+rVV10 single point with independent-particle optics (70 atoms, 32 k-points, 1 k-point for the optics, 100 empty bands): 73 s on 16 vCPUs (Intel Xeon).", "Together these used 47 vCPU-minutes."]}}